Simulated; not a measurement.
{"formula": "Na3BiCd2O6", "space_group": "C2/m", "property": "orbital make-up of the electronic states", "method": {"name": "r²SCAN, with Löwdin's projections of the states", "program": "our DFT code", "known_error": "In our tests on 61 crystals, our DFT code and VASP agreed within 0.05 eV on a centre and 1 point on a share nine times in ten, but another choice of orbitals often changes a share by 10 to 60% of itself, and typically moves a centre by 0.1 eV, or by 0.3 for an early metal's d and 0.7 for a metal's p."}, "notes": ["Our DFT code projects the states on free atoms' orbitals, made orthogonal by Löwdin's method, and our own script averages over energy, so counts and shares are approximate.", "A shell's centre is the mean energy of the middle 80% of its filled states, over all its element's atoms, and its marks are the means around their 10% and 90% points. Its count includes its share of the bonds, so a formally empty shell has one too.", "What a shell has below the lowest energy that is counted, as in the 2s bands of N, O and F, is left out, so its count can be short.", "In our tests against measurement (in arXiv:1505.05245 and arXiv:2007.11150), r²SCAN put the d states of Zn and Cd 1.6 to 3.2 eV too high.", "Energies are from the valence-band top, and states are counted down to −12 eV, or −17 for Bi 6s and Cd 4d. A shell may have gaps between its marks, so its centre is a mean and needn't be a level. Weight in a distant band can pull a mark far out, and the centre too.", "The shares of the highest filled and the lowest empty state are means over any states that are degenerate with them. Those within 0.3 eV can differ, since a flatter band nearby can outweigh that state.", "These states are calculated without spin–orbit coupling, which would split Bi 6p.", "The remaining notes are on the crystal's structure and ground state.", "The gap of an oxide of Zn, Cd, In or tetravalent Sn in r²SCAN is often half the real one."], "caution": "Some of these results are doubtful; see the notes after them.", "values": {"filled_shells": {"Bi 6s": {"electrons_per_atom": 1.0, "centre_eV": -8.56, "lower_mark_eV": -8.6, "upper_mark_eV": -7.7}, "Bi 6p": {"electrons_per_atom": 1.2, "centre_eV": -3.48, "lower_mark_eV": -5.2, "upper_mark_eV": -2.6}, "Cd 4d": {"electrons_per_atom": 10.0, "centre_eV": -6.27, "lower_mark_eV": -6.6, "upper_mark_eV": -4.9}, "O 2p": {"electrons_per_atom": 5.2, "centre_eV": -1.74, "lower_mark_eV": -4.3, "upper_mark_eV": -0.3}}, "shares_within_0.3_eV_of_the_valence_band_top_percent": {"O 2p": 90, "Cd 4d": 8, "the rest": 2}, "shares_within_0.3_eV_of_the_conduction_band_bottom_percent": {"O 2p": 37, "Bi 6s": 12, "Cd 4d": 1, "the rest": 50}, "shares_of_the_highest_filled_state_percent": {"O 2p": 90, "Cd 4d": 9, "the rest": 1}, "shares_of_the_lowest_empty_state_percent": {"O 2p": 32, "Bi 6s": 10, "Cd 4d": 1, "the rest": 57}}, "structure": {"cell": {"a": 5.765, "b": 9.954, "c": 5.785, "beta": 109.75}, "sites": [["Na", "2a", 0, 0, 0], ["Na", "4g", 0, 0.3294, 0], ["Bi", "2d", 0, 0.5, 0.5], ["Cd", "4h", 0, 0.1666, 0.5], ["O", "4i", 0.268, 0, 0.718], ["O", "8j", 0.2274, 0.3465, 0.7234]], "relaxed_in": "r²SCAN", "starting_structure": "a calculated one from the Alexandria database"}, "ground_state": {"method": "r²SCAN", "program": "our DFT code", "energy_above_hull_meV_per_atom": 0, "magnetic_order": "none"}, "notes_on_the_results": {"notes": ["The rest of the states lies in shells that aren't named, such as most elements' outer s, or in no orbital, as between the atoms. At the conduction-band bottom it is so large that the named shells are a poor description. Most metals' empty p shells aren't projected on, so their neighbours' counts and shares take in part of that weight."]}, "run_times": {"this_property": ["Our DFT code, r²SCAN single point with density of states (12 atoms, 180 k-points, 1,440-point k-mesh for the density of states): 34 s on 16 vCPUs (Intel Xeon)."]}}